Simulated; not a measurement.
{"formula": "CuGa2AsTe2", "space_group": "I-4m2", "property": "point defect", "of": {"defect": "Mg on Ga's site"}, "method": {"name": "r²SCAN+rVV10 supercell at one k-point, searched from several starting structures in PBEsol, corrected for its size, and set against HSE06's band edges", "program": "VASP 6.6.1, with our DFT code for the band edges and the permittivity, and pydefect 0.10.1 for the correction", "known_error": "Twenty-four acceptors' levels were 0.26 eV from measured ones on average, and mostly too deep; formation energies were 0.5 eV off for Schottky and Frenkel pairs, nearly all in halides, and a like calculation of neutral oxygen vacancies was 0.8 eV off."}, "notes": ["Charges from +1 to −1 were calculated, in a supercell of 54 atoms whose images lie 12.4 Å apart. There, at one mean-value k-point, away from Γ, VASP relaxed seven defect structures with PBEsol, and then, with r²SCAN+rVV10, the best at each charge that the defect held. A relaxation stops, often at its first step in the second functional, once it is predicted to gain under 4 meV more in the first or 8 meV in the second, and that gain is counted. One that runs out of steps may have up to 50 meV left. The size correction (after Kumagai and Oba) uses a static permittivity of 12.3 to 12.5 by axis, from our DFT code's perturbation theory with r²SCAN. That functional gives this crystal a direct gap of only 0.42 eV, so the permittivity is a rough one, from a coarse k-mesh that avoids the points of high symmetry.", "Only the nearest neighbours are listed, so longer bonds may be left out.", "The remaining notes are on the crystal's structure and ground state.", "The ground state's two gaps alone don't show whether spin–orbit coupling has inverted the bands.", "r²SCAN+rVV10 puts Cu's and Ag's filled d levels too high, so such a compound's gap is typically 0.6 to 1.1 eV too narrow, and can close.", "With spin–orbit coupling a gap in r²SCAN+rVV10 is usually too narrow, unless the bands are inverted, so it needn't be nearer the real one than the gap without."], "structure": {"cell": {"a": 4.141, "c": 17.755}, "sites": [["Cu", "2a", 0, 0, 0], ["Ga", "4e", 0, 0, 0.3266], ["As", "2c", 0, 0.5, 0.25], ["Te", "4f", 0, 0.5, 0.582]], "relaxed_in": "r²SCAN+rVV10", "starting_structure": "a calculated one, made by putting other elements into a structure from the Materials Project or the Crystallography Open Database and relaxing it with the learned potential PET-OMat"}, "values": {"host_band_gap_eV": 0.94, "stable_charges": [0, -1], "transition_levels": [{"charges": "0/-1", "above_valence_band_eV": 0.03, "below_conduction_band_eV": 0.91, "kind": "shallow acceptor"}], "formation_energy_with_fermi_level_at_valence_band_top_eV": {"0": 0.79, "-1": 0.82}, "formation_energy_with_fermi_level_in_mid_gap_eV": 0.35, "growth_for_these_energies": {"favours_the_defect": "most", "chemical_potentials_from_elements_at_0_K_eV": {"Mg": -1.86, "Ga": -0.88}, "in_equilibrium_with": ["the phases into which the crystal would decompose, in its place", "elemental As", "elemental Cu", "solid GaAs from the Materials Project", "solid CuGaTe₂ from the Materials Project", "solid MgTe from the Materials Project"]}}, "ground_state": {"method": "r²SCAN+rVV10", "program": "our DFT code", "energy_above_hull_meV_per_atom": 17, "magnetic_order": "none"}, "notes_on_the_results": {"notes": ["Aligned by the mean electrostatic potential, HSE06's valence-band top lies 0.36 eV below r²SCAN+rVV10's, and its conduction-band bottom 0.19 eV above r²SCAN+rVV10's, whose gap is 0.40 eV with the supercell's settings. These values leave out spin–orbit coupling, which narrows the ground state's gap by 0.15 eV. Unless it is said below, a deep level stays put while those edges move, so its depth changes by that edge's shift.", "The level (0/−1) is shallow: no deeper state of its hole was found by a search that began in PBEsol, and a hydrogen-like model with a calculated band mass of 0.39 free-electron masses binds it by roughly 0.034 eV.", "At a charge of −1, it has 2 As at 2.55 Å and 2 Te at 2.69 Å, where Ga had 2 As at 2.48 Å and 2 Te at 2.63 Å.", "These energies put the crystal 17 meV per atom above its competing phases of other formulas, which is within the functional's error, so it is taken as level with them, which narrows the chemical potentials' range or fixes them.", "With the Fermi level less than 0.12 eV below the conduction-band bottom its energy is below zero, so it would form until it had pushed the Fermi level back."]}, "run_times": {"this_property": ["Our DFT code, r²SCAN single point, 2 runs (6 atoms): 8 s (64 k-points) and 9 s (243 k-points) on 4 vCPUs (AMD EPYC).", "Our DFT code, r²SCAN single point with band energies, 3 runs (6 atoms): from 9 s (147 k-points, bands at 4 k-points) to 16 s (144 k-points, bands at 87 k-points) on 4 vCPUs (AMD EPYC), summing to 38 s.", "Our DFT code, HSE06 single point with band energies (6 atoms, 147 k-points, bands at 4 k-points): 87 s on 16 vCPUs (AMD EPYC).", "Our DFT code, HSE06 single point (6 atoms, 147 k-points): 37 s on 16 vCPUs (AMD EPYC).", "Our DFT code, r²SCAN DFPT permittivity and Born charges with their ground state (6 atoms, 64 k-points): 4.2 min on 4 vCPUs (AMD EPYC).", "Our DFT code, r²SCAN DFPT Γ-point phonons with their ground state (6 atoms, 64 k-points): 18 min on 4 vCPUs (AMD EPYC).", "pydefect, finite-size charge corrections, 6 runs: 2 s each on 4 vCPUs, summing to 12 s.", "Its runs, timed or not, include those on the perfect crystal, and any on an element, but not those behind its hull of competing phases."]}}